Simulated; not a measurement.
{"series": "Ions by the loss of Me from InMeX, in the gas", "what_changes": "the ligand X", "about": "These values are gathered from the members' own records, and the series may have further members that aren't given here. A pair of members is compared in the methods that have both. The methods disagree on it if two put it in opposite orders, each by more than any stated margin, and it's otherwise too close to tell if one is within that margin. Signs are counted likewise. A percentage is null where the mean size is within the margin. Agreement between methods doesn't show that they're right.", "quantities": [{"quantity": "the threshold at 0 K of dissociative attachment, with the electron on what is lost, in eV", "methods_and_checks": ["A threshold is the least energy that an electron has to bring for the parts at rest, with no barrier or resonance calculated, and a negative one means that the step gives out energy. Single points in PySCF, in a triple-zeta basis with diffuse functions (quadruple zeta for CCSD(T)), on ωB97X-D3(BJ) structures, with a shared spin–orbit shift and, unless the value is vertical, zero-point energy. A member may never have been made. Each ion has the lowest form that any start reached. Other isomers weren't searched for, and may lie lower. Thresholds of attachment aren't checked against measurements."], "members": [{"member": "e⁻ + InCpMe → InCp + CH3⁻ (X = Cp)", "ωB97M-V": 0.15, "PBE0-D3(BJ)": 0.3, "r²SCAN-D4": 0.31, "B2GP-PLYP-D3(BJ)": 0.13, "CCSD(T)": 0.09}, {"member": "e⁻ + In(MeCp)Me → In(MeCp) + CH3⁻ (X = MeCp, methylcyclopentadienyl)", "ωB97M-V": 0.2, "PBE0-D3(BJ)": 0.34, "r²SCAN-D4": 0.35, "B2GP-PLYP-D3(BJ)": 0.18, "CCSD(T)": 0.13}, {"member": "e⁻ + In(EtCp)Me → In(EtCp) + CH3⁻ (X = EtCp, ethylcyclopentadienyl)", "ωB97M-V": 0.19, "PBE0-D3(BJ)": 0.34, "r²SCAN-D4": 0.36, "B2GP-PLYP-D3(BJ)": 0.19}, {"member": "e⁻ + In(C5Me5)Me → In(C5Me5) + CH3⁻ (X = C5Me5, pentamethylcyclopentadienyl)", "ωB97M-V": 0.27, "PBE0-D3(BJ)": 0.41, "r²SCAN-D4": 0.42, "B2GP-PLYP-D3(BJ)": 0.25}, {"member": "e⁻ + In(allyl)Me → In(allyl) + CH3⁻ (X = allyl, allyl)", "note": "In(allyl) keeps 1 imaginary mode, of up to 70i cm⁻¹, which pushing the atoms that way didn't remove.", "ωB97M-V": 0.81, "PBE0-D3(BJ)": 0.91, "r²SCAN-D4": 0.85, "B2GP-PLYP-D3(BJ)": 0.76, "CCSD(T)": 0.74}, {"member": "e⁻ + InHMe → InH + CH3⁻ (X = H)", "ωB97M-V": 1.1, "PBE0-D3(BJ)": 1.23, "r²SCAN-D4": 1.24, "B2GP-PLYP-D3(BJ)": 1.1, "CCSD(T)": 1.0}, {"member": "e⁻ + InMe2 → InMe + CH3⁻ (X = Me)", "ωB97M-V": 1.06, "PBE0-D3(BJ)": 1.19, "r²SCAN-D4": 1.2, "B2GP-PLYP-D3(BJ)": 1.05, "CCSD(T)": 0.97}, {"member": "e⁻ + InMeEt → InEt + CH3⁻ (X = Et)", "ωB97M-V": 1.12, "PBE0-D3(BJ)": 1.25, "r²SCAN-D4": 1.27, "B2GP-PLYP-D3(BJ)": 1.1, "CCSD(T)": 1.03}, {"member": "e⁻ + InMe(nPr) → In(nPr) + CH3⁻ (X = nPr, propyl)", "ωB97M-V": 1.13, "PBE0-D3(BJ)": 1.25, "r²SCAN-D4": 1.28, "B2GP-PLYP-D3(BJ)": 1.1, "CCSD(T)": 1.05}, {"member": "e⁻ + InMe(iPr) → In(iPr) + CH3⁻ (X = iPr, isopropyl)", "ωB97M-V": 1.13, "PBE0-D3(BJ)": 1.25, "r²SCAN-D4": 1.29, "B2GP-PLYP-D3(BJ)": 1.1, "CCSD(T)": 1.05}, {"member": "e⁻ + InMe(nBu) → In(nBu) + CH3⁻ (X = nBu, butyl)", "ωB97M-V": 1.13, "PBE0-D3(BJ)": 1.24, "r²SCAN-D4": 1.27, "B2GP-PLYP-D3(BJ)": 1.09, "CCSD(T)": 1.03}, {"member": "e⁻ + InMe(iBu) → In(iBu) + CH3⁻ (X = iBu, isobutyl)", "ωB97M-V": 1.13, "PBE0-D3(BJ)": 1.24, "r²SCAN-D4": 1.25, "B2GP-PLYP-D3(BJ)": 1.09, "CCSD(T)": 1.04}, {"member": "e⁻ + InMe(tBu) → In(tBu) + CH3⁻ (X = tBu, tert-butyl)", "ωB97M-V": 1.15, "PBE0-D3(BJ)": 1.26, "r²SCAN-D4": 1.31, "B2GP-PLYP-D3(BJ)": 1.11, "CCSD(T)": 1.07}, {"member": "e⁻ + InMe(CF3) → In(CF3) + CH3⁻ (X = CF3, trifluoromethyl)", "ωB97M-V": 0.92, "PBE0-D3(BJ)": 1.06, "r²SCAN-D4": 1.09, "B2GP-PLYP-D3(BJ)": 0.89, "CCSD(T)": 0.82}, {"member": "e⁻ + InMe(vinyl) → In(vinyl) + CH3⁻ (X = vinyl, vinyl)", "ωB97M-V": 1.04, "PBE0-D3(BJ)": 1.16, "r²SCAN-D4": 1.17, "B2GP-PLYP-D3(BJ)": 1.01, "CCSD(T)": 0.95}, {"member": "e⁻ + InMePh → InPh + CH3⁻ (X = Ph)", "ωB97M-V": 1.04, "PBE0-D3(BJ)": 1.15, "r²SCAN-D4": 1.18, "B2GP-PLYP-D3(BJ)": 0.99, "CCSD(T)": 0.97}, {"member": "e⁻ + InMe(SiH3) → In(SiH3) + CH3⁻ (X = SiH3, silyl)", "ωB97M-V": 1.23, "PBE0-D3(BJ)": 1.34, "r²SCAN-D4": 1.37, "B2GP-PLYP-D3(BJ)": 1.21, "CCSD(T)": 1.14}, {"member": "e⁻ + InMe(SiMe3) → In(SiMe3) + CH3⁻ (X = SiMe3, trimethylsilyl)", "ωB97M-V": 1.42, "PBE0-D3(BJ)": 1.53, "r²SCAN-D4": 1.56, "B2GP-PLYP-D3(BJ)": 1.39, "CCSD(T)": 1.33}, {"member": "e⁻ + InMeF → InF + CH3⁻ (X = F)", "ωB97M-V": 0.46, "PBE0-D3(BJ)": 0.62, "r²SCAN-D4": 0.63, "B2GP-PLYP-D3(BJ)": 0.46, "CCSD(T)": 0.38}, {"member": "e⁻ + InMeCl → InCl + CH3⁻ (X = Cl)", "ωB97M-V": 0.55, "PBE0-D3(BJ)": 0.69, "r²SCAN-D4": 0.7, "B2GP-PLYP-D3(BJ)": 0.53, "CCSD(T)": 0.47}, {"member": "e⁻ + InMeBr → InBr + CH3⁻ (X = Br)", "ωB97M-V": 0.58, "PBE0-D3(BJ)": 0.72, "r²SCAN-D4": 0.73, "B2GP-PLYP-D3(BJ)": 0.56, "CCSD(T)": 0.5}, {"member": "e⁻ + InMeI → InI + CH3⁻ (X = I)", "ωB97M-V": 0.64, "PBE0-D3(BJ)": 0.76, "r²SCAN-D4": 0.77, "B2GP-PLYP-D3(BJ)": 0.6, "CCSD(T)": 0.56}, {"member": "e⁻ + InMe(NCO) → In(NCO) + CH3⁻ (X = NCO, isocyanato)", "ωB97M-V": 0.61, "PBE0-D3(BJ)": 0.74, "r²SCAN-D4": 0.76, "B2GP-PLYP-D3(BJ)": 0.59, "CCSD(T)": 0.53}, {"member": "e⁻ + InMe(NH2) → In(NH2) + CH3⁻ (X = NH2, amido)", "ωB97M-V": 0.76, "PBE0-D3(BJ)": 0.89, "r²SCAN-D4": 0.89, "B2GP-PLYP-D3(BJ)": 0.74, "CCSD(T)": 0.68}, {"member": "e⁻ + InMe(NHMe) → In(NHMe) + CH3⁻ (X = NHMe, methylamido)", "ωB97M-V": 0.8, "PBE0-D3(BJ)": 0.91, "r²SCAN-D4": 0.91, "B2GP-PLYP-D3(BJ)": 0.77, "CCSD(T)": 0.72}, {"member": "e⁻ + InMe(NHtBu) → In(NHtBu) + CH3⁻ (X = NHtBu, tert-butylamido)", "ωB97M-V": 0.77, "PBE0-D3(BJ)": 0.87, "r²SCAN-D4": 0.87, "B2GP-PLYP-D3(BJ)": 0.72, "CCSD(T)": 0.69}, {"member": "e⁻ + InMe(NMe2) → In(NMe2) + CH3⁻ (X = NMe2, dimethylamido)", "ωB97M-V": 0.77, "PBE0-D3(BJ)": 0.88, "r²SCAN-D4": 0.88, "B2GP-PLYP-D3(BJ)": 0.72, "CCSD(T)": 0.7}, {"member": "e⁻ + InMe(NEtMe) → In(NEtMe) + CH3⁻ (X = NEtMe, ethylmethylamido)", "ωB97M-V": 0.77, "PBE0-D3(BJ)": 0.87, "r²SCAN-D4": 0.87, "B2GP-PLYP-D3(BJ)": 0.72, "CCSD(T)": 0.69}, {"member": "e⁻ + InMe(NEt2) → In(NEt2) + CH3⁻ (X = NEt2, diethylamido)", "ωB97M-V": 0.73, "PBE0-D3(BJ)": 0.84, "r²SCAN-D4": 0.83, "B2GP-PLYP-D3(BJ)": 0.69, "CCSD(T)": 0.66}, {"member": "e⁻ + InMe(NiPr2) → In(NiPr2) + CH3⁻ (X = NiPr2, diisopropylamido)", "ωB97M-V": 0.72, "PBE0-D3(BJ)": 0.81, "r²SCAN-D4": 0.8, "B2GP-PLYP-D3(BJ)": 0.65}, {"member": "e⁻ + InMe(OH) → In(OH) + CH3⁻ (X = OH, hydroxo)", "ωB97M-V": 0.61, "PBE0-D3(BJ)": 0.76, "r²SCAN-D4": 0.77, "B2GP-PLYP-D3(BJ)": 0.6, "CCSD(T)": 0.53}, {"member": "e⁻ + InMe(OMe) → In(OMe) + CH3⁻ (X = OMe, methoxo)", "ωB97M-V": 0.61, "PBE0-D3(BJ)": 0.75, "r²SCAN-D4": 0.77, "B2GP-PLYP-D3(BJ)": 0.59, "CCSD(T)": 0.54}, {"member": "e⁻ + InMe(OEt) → In(OEt) + CH3⁻ (X = OEt, ethoxo)", "ωB97M-V": 0.61, "PBE0-D3(BJ)": 0.75, "r²SCAN-D4": 0.77, "B2GP-PLYP-D3(BJ)": 0.58, "CCSD(T)": 0.54}, {"member": "e⁻ + InMe(OiPr) → In(OiPr) + CH3⁻ (X = OiPr, isopropoxo)", "ωB97M-V": 0.62, "PBE0-D3(BJ)": 0.76, "r²SCAN-D4": 0.78, "B2GP-PLYP-D3(BJ)": 0.59, "CCSD(T)": 0.54}, {"member": "e⁻ + InMe(OtBu) → In(OtBu) + CH3⁻ (X = OtBu, tert-butoxo)", "ωB97M-V": 0.63, "PBE0-D3(BJ)": 0.76, "r²SCAN-D4": 0.79, "B2GP-PLYP-D3(BJ)": 0.6, "CCSD(T)": 0.55}, {"member": "e⁻ + InMe(OSiH3) → In(OSiH3) + CH3⁻ (X = OSiH3, siloxo)", "ωB97M-V": 0.5, "PBE0-D3(BJ)": 0.65, "r²SCAN-D4": 0.66, "B2GP-PLYP-D3(BJ)": 0.49, "CCSD(T)": 0.43}, {"member": "e⁻ + InMe(OSiMe3) → In(OSiMe3) + CH3⁻ (X = OSiMe3, trimethylsiloxo)", "ωB97M-V": 0.52, "PBE0-D3(BJ)": 0.66, "r²SCAN-D4": 0.67, "B2GP-PLYP-D3(BJ)": 0.5, "CCSD(T)": 0.44}, {"member": "e⁻ + InMe(SH) → In(SH) + CH3⁻ (X = SH, sulfanyl)", "ωB97M-V": 0.8, "PBE0-D3(BJ)": 0.93, "r²SCAN-D4": 0.94, "B2GP-PLYP-D3(BJ)": 0.77, "CCSD(T)": 0.71}, {"member": "e⁻ + InMe(SMe) → In(SMe) + CH3⁻ (X = SMe, methanethiolato)", "ωB97M-V": 0.85, "PBE0-D3(BJ)": 0.98, "r²SCAN-D4": 0.98, "B2GP-PLYP-D3(BJ)": 0.82, "CCSD(T)": 0.77}, {"member": "e⁻ + InMe(O2CH) → In(O2CH) + CH3⁻ (X = O2CH, formato)", "ωB97M-V": 0.69, "PBE0-D3(BJ)": 0.81, "r²SCAN-D4": 0.85, "B2GP-PLYP-D3(BJ)": 0.66, "CCSD(T)": 0.62}, {"member": "e⁻ + InMe(OAc) → In(OAc) + CH3⁻ (X = OAc, acetato)", "ωB97M-V": 0.71, "PBE0-D3(BJ)": 0.82, "r²SCAN-D4": 0.86, "B2GP-PLYP-D3(BJ)": 0.67, "CCSD(T)": 0.63}, {"member": "e⁻ + InMe(acac) → In(acac) + CH3⁻ (X = acac, acetylacetonato)", "ωB97M-V": 0.7, "PBE0-D3(BJ)": 0.81, "r²SCAN-D4": 0.83, "B2GP-PLYP-D3(BJ)": 0.66}, {"member": "e⁻ + InMe(hfac) → In(hfac) + CH3⁻ (X = hfac, hexafluoroacetylacetonato)", "ωB97M-V": 0.63, "PBE0-D3(BJ)": 0.75, "r²SCAN-D4": 0.79, "B2GP-PLYP-D3(BJ)": 0.6}, {"member": "e⁻ + InMe(Me-amd) → In(Me-amd) + CH3⁻ (X = Me-amd, N,N'-dimethylacetamidinato)", "ωB97M-V": 0.89, "PBE0-D3(BJ)": 0.99, "r²SCAN-D4": 1.0, "B2GP-PLYP-D3(BJ)": 0.85, "CCSD(T)": 0.82}, {"member": "e⁻ + InMe(dmae) → In(dmae) + CH3⁻ (X = dmae, 2-dimethylaminoethoxo)", "ωB97M-V": 0.75, "PBE0-D3(BJ)": 0.85, "r²SCAN-D4": 0.86, "B2GP-PLYP-D3(BJ)": 0.71}, {"member": "e⁻ + InMe(dmp) → In(dmp) + CH3⁻ (X = dmp, 3-dimethylaminopropyl)", "ωB97M-V": 1.25, "PBE0-D3(BJ)": 1.33, "r²SCAN-D4": 1.34, "B2GP-PLYP-D3(BJ)": 1.2}], "agreement": {"margin": 0.05, "all methods": {"on_each_member's_sign": {"agree": 46, "disagree": 0}, "on_each_pair's_order": {"agree": 858, "disagree": 0, "too_close_to_tell": 177}}, "PBE0-D3(BJ) against ωB97M-V": {"on_each_member's_sign": {"agree": 46, "disagree": 0}, "on_each_pair's_order": {"agree": 891, "disagree": 0, "too_close_to_tell": 144}, "mean_difference": 0.123, "mean_absolute_difference_as_percent_of_the_mean_size": 15.8, "mean_absolute_difference_in_changes_between_members_as_percent_of_their_mean_size": 6.2}, "r²SCAN-D4 against ωB97M-V": {"on_each_member's_sign": {"agree": 46, "disagree": 0}, "on_each_pair's_order": {"agree": 873, "disagree": 0, "too_close_to_tell": 162}, "mean_difference": 0.137, "mean_absolute_difference_as_percent_of_the_mean_size": 17.7, "mean_absolute_difference_in_changes_between_members_as_percent_of_their_mean_size": 8.7}, "B2GP-PLYP-D3(BJ) against ωB97M-V": {"on_each_member's_sign": {"agree": 46, "disagree": 0}, "on_each_pair's_order": {"agree": 893, "disagree": 0, "too_close_to_tell": 142}, "mean_difference": -0.0298, "mean_absolute_difference_as_percent_of_the_mean_size": 3.8, "mean_absolute_difference_in_changes_between_members_as_percent_of_their_mean_size": 5.0}, "CCSD(T) against ωB97M-V": {"on_each_member's_sign": {"agree": 39, "disagree": 0}, "on_each_pair's_order": {"agree": 644, "disagree": 0, "too_close_to_tell": 97}, "mean_difference": -0.0803, "mean_absolute_difference_as_percent_of_the_mean_size": 10.0, "mean_absolute_difference_in_changes_between_members_as_percent_of_their_mean_size": 3.2}}}, {"quantity": "the threshold at 0 K of dissociative ionisation, in eV", "methods_and_checks": ["A threshold is the least energy that an electron has to bring for the parts at rest, with no barrier or resonance calculated, and a negative one means that the step gives out energy. Single points in PySCF, in a triple-zeta basis with diffuse functions (quadruple zeta for CCSD(T)), on ωB97X-D3(BJ) structures, with a shared spin–orbit shift and, unless the value is vertical, zero-point energy. A member may never have been made. Each ion has the lowest form that any start reached. Other isomers weren't searched for, and may lie lower. The check that follows covers only the members that are marked as within it. On 16 measured thresholds of dissociative ionisation (of halomethanes, three hydrides and three carbonyls), ωB97M-V is off by a mean of 0.25 eV (2.1%), which passes the limit of 3% that was set beforehand, as do its trends."], "members": [{"member": "e⁻ + InCpMe → InCp⁺ + CH3 + 2 e⁻ (X = Cp)", "ωB97M-V": 8.02, "PBE0-D3(BJ)": 7.96, "r²SCAN-D4": 8.0, "B2GP-PLYP-D3(BJ)": 7.88, "CCSD(T)": 8.03}, {"member": "e⁻ + In(MeCp)Me → In(MeCp)⁺ + CH3 + 2 e⁻ (X = MeCp, methylcyclopentadienyl)", "note": "In(MeCp)⁺ keeps 1 imaginary mode, of up to 63i cm⁻¹, which pushing the atoms that way didn't remove.", "ωB97M-V": 7.75, "PBE0-D3(BJ)": 7.67, "r²SCAN-D4": 7.69, "B2GP-PLYP-D3(BJ)": 7.61, "CCSD(T)": 7.78}, {"member": "e⁻ + In(C5Me5)Me → In(C5Me5)⁺ + CH3 + 2 e⁻ (X = C5Me5, pentamethylcyclopentadienyl)", "ωB97M-V": 7.2, "PBE0-D3(BJ)": 7.05, "r²SCAN-D4": 7.05, "B2GP-PLYP-D3(BJ)": 7.07}, {"member": "e⁻ + In(allyl)Me → In(allyl)⁺ + CH3 + 2 e⁻ (X = allyl, allyl)", "ωB97M-V": 7.76, "PBE0-D3(BJ)": 7.66, "r²SCAN-D4": 7.6, "B2GP-PLYP-D3(BJ)": 7.57, "CCSD(T)": 7.73}, {"member": "e⁻ + InHMe → InH⁺ + CH3 + 2 e⁻ (X = H)", "ωB97M-V": 9.17, "PBE0-D3(BJ)": 9.07, "r²SCAN-D4": 8.99, "B2GP-PLYP-D3(BJ)": 9.0, "CCSD(T)": 9.09}, {"member": "e⁻ + InMe2 → InMe⁺ + CH3 + 2 e⁻ (X = Me)", "ωB97M-V": 8.52, "PBE0-D3(BJ)": 8.41, "r²SCAN-D4": 8.32, "B2GP-PLYP-D3(BJ)": 8.32, "CCSD(T)": 8.45}, {"member": "e⁻ + InMeEt → InEt⁺ + CH3 + 2 e⁻ (X = Et)", "ωB97M-V": 8.13, "PBE0-D3(BJ)": 8.0, "r²SCAN-D4": 7.92, "B2GP-PLYP-D3(BJ)": 7.93, "CCSD(T)": 8.09}, {"member": "e⁻ + InMe(nPr) → In(nPr)⁺ + CH3 + 2 e⁻ (X = nPr, propyl)", "ωB97M-V": 8.07, "PBE0-D3(BJ)": 7.93, "r²SCAN-D4": 7.85, "B2GP-PLYP-D3(BJ)": 7.86, "CCSD(T)": 8.04}, {"member": "e⁻ + InMe(iPr) → In(iPr)⁺ + CH3 + 2 e⁻ (X = iPr, isopropyl)", "ωB97M-V": 7.82, "PBE0-D3(BJ)": 7.68, "r²SCAN-D4": 7.6, "B2GP-PLYP-D3(BJ)": 7.62, "CCSD(T)": 7.81}, {"member": "e⁻ + InMe(nBu) → In(nBu)⁺ + CH3 + 2 e⁻ (X = nBu, butyl)", "ωB97M-V": 8.04, "PBE0-D3(BJ)": 7.88, "r²SCAN-D4": 7.81, "B2GP-PLYP-D3(BJ)": 7.82, "CCSD(T)": 8.0}, {"member": "e⁻ + InMe(iBu) → In(iBu)⁺ + CH3 + 2 e⁻ (X = iBu, isobutyl)", "ωB97M-V": 8.01, "PBE0-D3(BJ)": 7.85, "r²SCAN-D4": 7.77, "B2GP-PLYP-D3(BJ)": 7.79, "CCSD(T)": 7.98}, {"member": "e⁻ + InMe(tBu) → In(tBu)⁺ + CH3 + 2 e⁻ (X = tBu, tert-butyl)", "ωB97M-V": 7.62, "PBE0-D3(BJ)": 7.46, "r²SCAN-D4": 7.4, "B2GP-PLYP-D3(BJ)": 7.42, "CCSD(T)": 7.63}, {"member": "e⁻ + InMe(CF3) → In(CF3)⁺ + CH3 + 2 e⁻ (X = CF3, trifluoromethyl)", "ωB97M-V": 9.08, "PBE0-D3(BJ)": 8.88, "r²SCAN-D4": 8.86, "B2GP-PLYP-D3(BJ)": 8.86, "CCSD(T)": 9.0}, {"member": "e⁻ + InMe(vinyl) → In(vinyl)⁺ + CH3 + 2 e⁻ (X = vinyl, vinyl)", "ωB97M-V": 8.61, "PBE0-D3(BJ)": 8.47, "r²SCAN-D4": 8.39, "B2GP-PLYP-D3(BJ)": 8.44, "CCSD(T)": 8.57}, {"member": "e⁻ + InMePh → InPh⁺ + CH3 + 2 e⁻ (X = Ph)", "ωB97M-V": 8.44, "PBE0-D3(BJ)": 8.27, "r²SCAN-D4": 8.18, "B2GP-PLYP-D3(BJ)": 8.25, "CCSD(T)": 8.42}, {"member": "e⁻ + InMe(SiH3) → In(SiH3)⁺ + CH3 + 2 e⁻ (X = SiH3, silyl)", "ωB97M-V": 8.46, "PBE0-D3(BJ)": 8.36, "r²SCAN-D4": 8.32, "B2GP-PLYP-D3(BJ)": 8.24, "CCSD(T)": 8.38}, {"member": "e⁻ + InMe(SiMe3) → In(SiMe3)⁺ + CH3 + 2 e⁻ (X = SiMe3, trimethylsilyl)", "ωB97M-V": 7.79, "PBE0-D3(BJ)": 7.64, "r²SCAN-D4": 7.59, "B2GP-PLYP-D3(BJ)": 7.58, "CCSD(T)": 7.76}, {"member": "e⁻ + InMeF → InF⁺ + CH3 + 2 e⁻ (X = F)", "ωB97M-V": 10.52, "PBE0-D3(BJ)": 10.45, "r²SCAN-D4": 10.38, "B2GP-PLYP-D3(BJ)": 10.47, "CCSD(T)": 10.51}, {"member": "e⁻ + InMeBr → InBr⁺ + CH3 + 2 e⁻ (X = Br)", "ωB97M-V": 9.85, "PBE0-D3(BJ)": 9.79, "r²SCAN-D4": 9.76, "B2GP-PLYP-D3(BJ)": 9.74, "CCSD(T)": 9.82}, {"member": "e⁻ + InMeI → InI⁺ + CH3 + 2 e⁻ (X = I)", "ωB97M-V": 9.45, "PBE0-D3(BJ)": 9.4, "r²SCAN-D4": 9.36, "B2GP-PLYP-D3(BJ)": 9.3, "CCSD(T)": 9.39}, {"member": "e⁻ + InMe(NCO) → In(NCO)⁺ + CH3 + 2 e⁻ (X = NCO, isocyanato)", "ωB97M-V": 9.96, "PBE0-D3(BJ)": 9.98, "r²SCAN-D4": 9.98, "B2GP-PLYP-D3(BJ)": 9.96, "CCSD(T)": 9.93}, {"member": "e⁻ + InMe(NH2) → In(NH2)⁺ + CH3 + 2 e⁻ (X = NH2, amido)", "ωB97M-V": 8.72, "PBE0-D3(BJ)": 8.63, "r²SCAN-D4": 8.61, "B2GP-PLYP-D3(BJ)": 8.55, "CCSD(T)": 8.66}, {"member": "e⁻ + InMe(NHMe) → In(NHMe)⁺ + CH3 + 2 e⁻ (X = NHMe, methylamido)", "ωB97M-V": 8.1, "PBE0-D3(BJ)": 7.99, "r²SCAN-D4": 7.95, "B2GP-PLYP-D3(BJ)": 7.97, "CCSD(T)": 8.09}, {"member": "e⁻ + InMe(NHtBu) → In(NHtBu)⁺ + CH3 + 2 e⁻ (X = NHtBu, tert-butylamido)", "ωB97M-V": 7.97, "PBE0-D3(BJ)": 7.82, "r²SCAN-D4": 7.79, "B2GP-PLYP-D3(BJ)": 7.83, "CCSD(T)": 7.98}, {"member": "e⁻ + InMe(NMe2) → In(NMe2)⁺ + CH3 + 2 e⁻ (X = NMe2, dimethylamido)", "ωB97M-V": 7.67, "PBE0-D3(BJ)": 7.56, "r²SCAN-D4": 7.52, "B2GP-PLYP-D3(BJ)": 7.55, "CCSD(T)": 7.7}, {"member": "e⁻ + InMe(NEtMe) → In(NEtMe)⁺ + CH3 + 2 e⁻ (X = NEtMe, ethylmethylamido)", "ωB97M-V": 7.63, "PBE0-D3(BJ)": 7.49, "r²SCAN-D4": 7.46, "B2GP-PLYP-D3(BJ)": 7.49, "CCSD(T)": 7.66}, {"member": "e⁻ + InMe(NEt2) → In(NEt2)⁺ + CH3 + 2 e⁻ (X = NEt2, diethylamido)", "ωB97M-V": 7.53, "PBE0-D3(BJ)": 7.39, "r²SCAN-D4": 7.36, "B2GP-PLYP-D3(BJ)": 7.4, "CCSD(T)": 7.58}, {"member": "e⁻ + InMe(NiPr2) → In(NiPr2)⁺ + CH3 + 2 e⁻ (X = NiPr2, diisopropylamido)", "ωB97M-V": 7.43, "PBE0-D3(BJ)": 7.25, "r²SCAN-D4": 7.21, "B2GP-PLYP-D3(BJ)": 7.26}, {"member": "e⁻ + InMe(OH) → In(OH)⁺ + CH3 + 2 e⁻ (X = OH, hydroxo)", "ωB97M-V": 9.76, "PBE0-D3(BJ)": 9.65, "r²SCAN-D4": 9.59, "B2GP-PLYP-D3(BJ)": 9.7, "CCSD(T)": 9.75}, {"member": "e⁻ + InMe(OMe) → In(OMe)⁺ + CH3 + 2 e⁻ (X = OMe, methoxo)", "ωB97M-V": 8.91, "PBE0-D3(BJ)": 8.83, "r²SCAN-D4": 8.88, "B2GP-PLYP-D3(BJ)": 8.88, "CCSD(T)": 8.98}, {"member": "e⁻ + InMe(OEt) → In(OEt)⁺ + CH3 + 2 e⁻ (X = OEt, ethoxo)", "ωB97M-V": 8.84, "PBE0-D3(BJ)": 8.74, "r²SCAN-D4": 8.77, "B2GP-PLYP-D3(BJ)": 8.82, "CCSD(T)": 8.93}, {"member": "e⁻ + InMe(OiPr) → In(OiPr)⁺ + CH3 + 2 e⁻ (X = OiPr, isopropoxo)", "ωB97M-V": 8.86, "PBE0-D3(BJ)": 8.74, "r²SCAN-D4": 8.76, "B2GP-PLYP-D3(BJ)": 8.81, "CCSD(T)": 8.92}, {"member": "e⁻ + InMe(OtBu) → In(OtBu)⁺ + CH3 + 2 e⁻ (X = OtBu, tert-butoxo)", "ωB97M-V": 8.83, "PBE0-D3(BJ)": 8.69, "r²SCAN-D4": 8.7, "B2GP-PLYP-D3(BJ)": 8.78, "CCSD(T)": 8.89}, {"member": "e⁻ + InMe(OSiH3) → In(OSiH3)⁺ + CH3 + 2 e⁻ (X = OSiH3, siloxo)", "ωB97M-V": 9.87, "PBE0-D3(BJ)": 9.7, "r²SCAN-D4": 9.62, "B2GP-PLYP-D3(BJ)": 9.76, "CCSD(T)": 9.86}, {"member": "e⁻ + InMe(OSiMe3) → In(OSiMe3)⁺ + CH3 + 2 e⁻ (X = OSiMe3, trimethylsiloxo)", "ωB97M-V": 9.07, "PBE0-D3(BJ)": 8.91, "r²SCAN-D4": 8.78, "B2GP-PLYP-D3(BJ)": 8.9, "CCSD(T)": 9.07}, {"member": "e⁻ + InMe(SH) → In(SH)⁺ + CH3 + 2 e⁻ (X = SH, sulfanyl)", "ωB97M-V": 9.38, "PBE0-D3(BJ)": 9.31, "r²SCAN-D4": 9.27, "B2GP-PLYP-D3(BJ)": 9.24, "CCSD(T)": 9.34}, {"member": "e⁻ + InMe(SMe) → In(SMe)⁺ + CH3 + 2 e⁻ (X = SMe, methanethiolato)", "ωB97M-V": 8.77, "PBE0-D3(BJ)": 8.69, "r²SCAN-D4": 8.7, "B2GP-PLYP-D3(BJ)": 8.59, "CCSD(T)": 8.73}, {"member": "e⁻ + InMe(O2CH) → In(O2CH)⁺ + CH3 + 2 e⁻ (X = O2CH, formato)", "ωB97M-V": 9.84, "PBE0-D3(BJ)": 9.74, "r²SCAN-D4": 9.63, "B2GP-PLYP-D3(BJ)": 9.76, "CCSD(T)": 9.82}, {"member": "e⁻ + InMe(OAc) → In(OAc)⁺ + CH3 + 2 e⁻ (X = OAc, acetato)", "ωB97M-V": 9.55, "PBE0-D3(BJ)": 9.43, "r²SCAN-D4": 9.31, "B2GP-PLYP-D3(BJ)": 9.47, "CCSD(T)": 9.54}, {"member": "e⁻ + InMe(acac) → In(acac)⁺ + CH3 + 2 e⁻ (X = acac, acetylacetonato)", "ωB97M-V": 8.57, "PBE0-D3(BJ)": 8.52, "r²SCAN-D4": 8.57, "B2GP-PLYP-D3(BJ)": 8.47}, {"member": "e⁻ + InMe(hfac) → In(hfac)⁺ + CH3 + 2 e⁻ (X = hfac, hexafluoroacetylacetonato)", "ωB97M-V": 9.58, "PBE0-D3(BJ)": 9.55, "r²SCAN-D4": 9.65, "B2GP-PLYP-D3(BJ)": 9.56}, {"member": "e⁻ + InMe(Me-amd) → In(Me-amd)⁺ + CH3 + 2 e⁻ (X = Me-amd, N,N'-dimethylacetamidinato)", "ωB97M-V": 7.94, "PBE0-D3(BJ)": 7.79, "r²SCAN-D4": 7.75, "B2GP-PLYP-D3(BJ)": 7.86, "CCSD(T)": 7.95}, {"member": "e⁻ + InMe(dmae) → In(dmae)⁺ + CH3 + 2 e⁻ (X = dmae, 2-dimethylaminoethoxo)", "ωB97M-V": 8.41, "PBE0-D3(BJ)": 8.25, "r²SCAN-D4": 8.12, "B2GP-PLYP-D3(BJ)": 8.25}, {"member": "e⁻ + InMe(dmp) → In(dmp)⁺ + CH3 + 2 e⁻ (X = dmp, 3-dimethylaminopropyl)", "ωB97M-V": 7.64, "PBE0-D3(BJ)": 7.45, "r²SCAN-D4": 7.36, "B2GP-PLYP-D3(BJ)": 7.42}], "agreement": {"margin": 0.05, "all methods": {"on_each_member's_sign": {"agree": 44, "disagree": 0}, "on_each_pair's_order": {"agree": 873, "disagree": 6, "too_close_to_tell": 67}}, "PBE0-D3(BJ) against ωB97M-V": {"on_each_member's_sign": {"agree": 44, "disagree": 0}, "on_each_pair's_order": {"agree": 900, "disagree": 0, "too_close_to_tell": 46}, "mean_difference": -0.117, "mean_absolute_difference_as_percent_of_the_mean_size": 1.4, "mean_absolute_difference_in_changes_between_members_as_percent_of_their_mean_size": 5.5}, "r²SCAN-D4 against ωB97M-V": {"on_each_member's_sign": {"agree": 44, "disagree": 0}, "on_each_pair's_order": {"agree": 889, "disagree": 4, "too_close_to_tell": 53}, "mean_difference": -0.158, "mean_absolute_difference_as_percent_of_the_mean_size": 1.9, "mean_absolute_difference_in_changes_between_members_as_percent_of_their_mean_size": 10.1}, "B2GP-PLYP-D3(BJ) against ωB97M-V": {"on_each_member's_sign": {"agree": 44, "disagree": 0}, "on_each_pair's_order": {"agree": 893, "disagree": 1, "too_close_to_tell": 52}, "mean_difference": -0.138, "mean_absolute_difference_as_percent_of_the_mean_size": 1.6, "mean_absolute_difference_in_changes_between_members_as_percent_of_their_mean_size": 7.7}, "CCSD(T) against ωB97M-V": {"on_each_member's_sign": {"agree": 38, "disagree": 0}, "on_each_pair's_order": {"agree": 664, "disagree": 0, "too_close_to_tell": 39}, "mean_difference": -0.0118, "mean_absolute_difference_as_percent_of_the_mean_size": 0.4, "mean_absolute_difference_in_changes_between_members_as_percent_of_their_mean_size": 5.2}}}, {"quantity": "the threshold at 0 K of dissociative attachment, with the electron on what remains, in eV", "methods_and_checks": ["A threshold is the least energy that an electron has to bring for the parts at rest, with no barrier or resonance calculated, and a negative one means that the step gives out energy. Single points in PySCF, in a triple-zeta basis with diffuse functions (quadruple zeta for CCSD(T)), on ωB97X-D3(BJ) structures, with a shared spin–orbit shift and, unless the value is vertical, zero-point energy. A member may never have been made. Each ion has the lowest form that any start reached. Other isomers weren't searched for, and may lie lower. Thresholds of attachment aren't checked against measurements."], "members": [{"member": "e⁻ + InCpMe → InCp⁻ (rearranged) + CH3 (X = Cp)", "note": "InCp⁻ has 2 stretched or broken In–C bonds (3.07 Å). So this value isn't comparable with an intact ion's.", "ωB97M-V": 0.46, "PBE0-D3(BJ)": 0.34, "r²SCAN-D4": 0.29, "B2GP-PLYP-D3(BJ)": 0.28, "CCSD(T)": 0.38}, {"member": "e⁻ + In(MeCp)Me → In(MeCp)⁻ + CH3 (X = MeCp, methylcyclopentadienyl)", "ωB97M-V": 0.51, "PBE0-D3(BJ)": 0.37, "r²SCAN-D4": 0.32, "B2GP-PLYP-D3(BJ)": 0.32, "CCSD(T)": 0.41}, {"member": "e⁻ + In(C5Me5)Me → In(C5Me5)⁻ + CH3 (X = C5Me5, pentamethylcyclopentadienyl)", "ωB97M-V": 0.61, "PBE0-D3(BJ)": 0.46, "r²SCAN-D4": 0.4, "B2GP-PLYP-D3(BJ)": 0.44}, {"member": "e⁻ + In(allyl)Me → In(allyl)⁻ + CH3 (X = allyl, allyl)", "ωB97M-V": 0.71, "PBE0-D3(BJ)": 0.58, "r²SCAN-D4": 0.41, "B2GP-PLYP-D3(BJ)": 0.53, "CCSD(T)": 0.61}, {"member": "e⁻ + InHMe → InH⁻ + CH3 (X = H)", "ωB97M-V": 0.89, "PBE0-D3(BJ)": 0.78, "r²SCAN-D4": 0.66, "B2GP-PLYP-D3(BJ)": 0.81, "CCSD(T)": 0.76}, {"member": "e⁻ + InMe2 → InMe⁻ + CH3 (X = Me)", "ωB97M-V": 1.01, "PBE0-D3(BJ)": 0.9, "r²SCAN-D4": 0.77, "B2GP-PLYP-D3(BJ)": 0.89, "CCSD(T)": 0.87}, {"member": "e⁻ + InMeEt → InEt⁻ + CH3 (X = Et)", "ωB97M-V": 1.01, "PBE0-D3(BJ)": 0.89, "r²SCAN-D4": 0.77, "B2GP-PLYP-D3(BJ)": 0.89, "CCSD(T)": 0.88}, {"member": "e⁻ + InMe(nPr) → In(nPr)⁻ + CH3 (X = nPr, propyl)", "ωB97M-V": 1.02, "PBE0-D3(BJ)": 0.89, "r²SCAN-D4": 0.77, "B2GP-PLYP-D3(BJ)": 0.88, "CCSD(T)": 0.88}, {"member": "e⁻ + InMe(iPr) → In(iPr)⁻ + CH3 (X = iPr, isopropyl)", "ωB97M-V": 0.96, "PBE0-D3(BJ)": 0.84, "r²SCAN-D4": 0.73, "B2GP-PLYP-D3(BJ)": 0.83, "CCSD(T)": 0.84}, {"member": "e⁻ + InMe(nBu) → In(nBu)⁻ + CH3 (X = nBu, butyl)", "ωB97M-V": 1.0, "PBE0-D3(BJ)": 0.87, "r²SCAN-D4": 0.74, "B2GP-PLYP-D3(BJ)": 0.86, "CCSD(T)": 0.85}, {"member": "e⁻ + InMe(iBu) → In(iBu)⁻ + CH3 (X = iBu, isobutyl)", "ωB97M-V": 0.99, "PBE0-D3(BJ)": 0.86, "r²SCAN-D4": 0.72, "B2GP-PLYP-D3(BJ)": 0.85, "CCSD(T)": 0.85}, {"member": "e⁻ + InMe(tBu) → In(tBu)⁻ + CH3 (X = tBu, tert-butyl)", "ωB97M-V": 0.93, "PBE0-D3(BJ)": 0.81, "r²SCAN-D4": 0.69, "B2GP-PLYP-D3(BJ)": 0.8, "CCSD(T)": 0.81}, {"member": "e⁻ + InMe(CF3) → In(CF3)⁻ + CH3 (X = CF3, trifluoromethyl)", "ωB97M-V": 0.21, "PBE0-D3(BJ)": 0.18, "r²SCAN-D4": 0.05, "B2GP-PLYP-D3(BJ)": 0.11, "CCSD(T)": 0.1}, {"member": "e⁻ + InMe(vinyl) → In(vinyl)⁻ + CH3 (X = vinyl, vinyl)", "ωB97M-V": 0.89, "PBE0-D3(BJ)": 0.77, "r²SCAN-D4": 0.64, "B2GP-PLYP-D3(BJ)": 0.76, "CCSD(T)": 0.76}, {"member": "e⁻ + InMePh → InPh⁻ + CH3 (X = Ph)", "ωB97M-V": 0.7, "PBE0-D3(BJ)": 0.59, "r²SCAN-D4": 0.45, "B2GP-PLYP-D3(BJ)": 0.58, "CCSD(T)": 0.6}, {"member": "e⁻ + InMe(SiH3) → In(SiH3)⁻ + CH3 (X = SiH3, silyl)", "ωB97M-V": 0.57, "PBE0-D3(BJ)": 0.48, "r²SCAN-D4": 0.35, "B2GP-PLYP-D3(BJ)": 0.5, "CCSD(T)": 0.46}, {"member": "e⁻ + InMe(SiMe3) → In(SiMe3)⁻ + CH3 (X = SiMe3, trimethylsilyl)", "ωB97M-V": 0.87, "PBE0-D3(BJ)": 0.8, "r²SCAN-D4": 0.66, "B2GP-PLYP-D3(BJ)": 0.77, "CCSD(T)": 0.73}, {"member": "e⁻ + InMeF → InF⁻ + CH3 (X = F)", "ωB97M-V": 0.32, "PBE0-D3(BJ)": 0.25, "r²SCAN-D4": 0.16, "B2GP-PLYP-D3(BJ)": 0.24, "CCSD(T)": 0.24}, {"member": "e⁻ + InMeBr → InBr⁻ + CH3 (X = Br)", "ωB97M-V": 0.1, "PBE0-D3(BJ)": 0.05, "r²SCAN-D4": -0.05, "B2GP-PLYP-D3(BJ)": 0.01, "CCSD(T)": 0.01}, {"member": "e⁻ + InMeI → InI⁻ + CH3 (X = I)", "ωB97M-V": 0.02, "PBE0-D3(BJ)": -0.03, "r²SCAN-D4": -0.13, "B2GP-PLYP-D3(BJ)": -0.07, "CCSD(T)": -0.06}, {"member": "e⁻ + InMe(NCO) → In(NCO)⁻ + CH3 (X = NCO, isocyanato)", "ωB97M-V": 0.05, "PBE0-D3(BJ)": 0.01, "r²SCAN-D4": -0.08, "B2GP-PLYP-D3(BJ)": -0.05, "CCSD(T)": -0.06}, {"member": "e⁻ + InMe(NHMe) → In(NHMe)⁻ + CH3 (X = NHMe, methylamido)", "ωB97M-V": 0.79, "PBE0-D3(BJ)": 0.66, "r²SCAN-D4": 0.53, "B2GP-PLYP-D3(BJ)": 0.67, "CCSD(T)": 0.67}, {"member": "e⁻ + InMe(NHtBu) → In(NHtBu)⁻ + CH3 (X = NHtBu, tert-butylamido)", "ωB97M-V": 0.76, "PBE0-D3(BJ)": 0.63, "r²SCAN-D4": 0.5, "B2GP-PLYP-D3(BJ)": 0.63, "CCSD(T)": 0.65}, {"member": "e⁻ + InMe(NMe2) → In(NMe2)⁻ + CH3 (X = NMe2, dimethylamido)", "ωB97M-V": 0.7, "PBE0-D3(BJ)": 0.58, "r²SCAN-D4": 0.45, "B2GP-PLYP-D3(BJ)": 0.58, "CCSD(T)": 0.61}, {"member": "e⁻ + InMe(NEtMe) → In(NEtMe)⁻ + CH3 (X = NEtMe, ethylmethylamido)", "ωB97M-V": 0.73, "PBE0-D3(BJ)": 0.6, "r²SCAN-D4": 0.48, "B2GP-PLYP-D3(BJ)": 0.6, "CCSD(T)": 0.62}, {"member": "e⁻ + InMe(NEt2) → In(NEt2)⁻ + CH3 (X = NEt2, diethylamido)", "ωB97M-V": 0.73, "PBE0-D3(BJ)": 0.6, "r²SCAN-D4": 0.48, "B2GP-PLYP-D3(BJ)": 0.6, "CCSD(T)": 0.62}, {"member": "e⁻ + InMe(NiPr2) → In(NiPr2)⁻ + CH3 (X = NiPr2, diisopropylamido)", "ωB97M-V": 0.73, "PBE0-D3(BJ)": 0.58, "r²SCAN-D4": 0.46, "B2GP-PLYP-D3(BJ)": 0.59}, {"member": "e⁻ + InMe(OH) → In(OH)⁻ + CH3 (X = OH, hydroxo)", "ωB97M-V": 0.63, "PBE0-D3(BJ)": 0.54, "r²SCAN-D4": 0.43, "B2GP-PLYP-D3(BJ)": 0.52, "CCSD(T)": 0.51}, {"member": "e⁻ + InMe(OMe) → In(OMe)⁻ + CH3 (X = OMe, methoxo)", "ωB97M-V": 0.55, "PBE0-D3(BJ)": 0.45, "r²SCAN-D4": 0.35, "B2GP-PLYP-D3(BJ)": 0.45, "CCSD(T)": 0.45}, {"member": "e⁻ + InMe(OEt) → In(OEt)⁻ + CH3 (X = OEt, ethoxo)", "ωB97M-V": 0.51, "PBE0-D3(BJ)": 0.42, "r²SCAN-D4": 0.32, "B2GP-PLYP-D3(BJ)": 0.41, "CCSD(T)": 0.41}, {"member": "e⁻ + InMe(OiPr) → In(OiPr)⁻ + CH3 (X = OiPr, isopropoxo)", "ωB97M-V": 0.49, "PBE0-D3(BJ)": 0.41, "r²SCAN-D4": 0.3, "B2GP-PLYP-D3(BJ)": 0.39, "CCSD(T)": 0.39}, {"member": "e⁻ + InMe(OtBu) → In(OtBu)⁻ + CH3 (X = OtBu, tert-butoxo)", "ωB97M-V": 0.55, "PBE0-D3(BJ)": 0.45, "r²SCAN-D4": 0.34, "B2GP-PLYP-D3(BJ)": 0.44, "CCSD(T)": 0.45}, {"member": "e⁻ + InMe(OSiH3) → In(OSiH3)⁻ + CH3 (X = OSiH3, siloxo)", "ωB97M-V": 0.24, "PBE0-D3(BJ)": 0.16, "r²SCAN-D4": 0.05, "B2GP-PLYP-D3(BJ)": 0.16, "CCSD(T)": 0.15}, {"member": "e⁻ + InMe(OSiMe3) → In(OSiMe3)⁻ + CH3 (X = OSiMe3, trimethylsiloxo)", "ωB97M-V": 0.34, "PBE0-D3(BJ)": 0.26, "r²SCAN-D4": 0.15, "B2GP-PLYP-D3(BJ)": 0.24, "CCSD(T)": 0.24}, {"member": "e⁻ + InMe(SH) → In(SH)⁻ + CH3 (X = SH, sulfanyl)", "ωB97M-V": 0.41, "PBE0-D3(BJ)": 0.34, "r²SCAN-D4": 0.23, "B2GP-PLYP-D3(BJ)": 0.31, "CCSD(T)": 0.31}, {"member": "e⁻ + InMe(SMe) → In(SMe)⁻ + CH3 (X = SMe, methanethiolato)", "ωB97M-V": 0.46, "PBE0-D3(BJ)": 0.37, "r²SCAN-D4": 0.25, "B2GP-PLYP-D3(BJ)": 0.34, "CCSD(T)": 0.34}, {"member": "e⁻ + InMe(O2CH) → In(O2CH)⁻ + CH3 (X = O2CH, formato)", "ωB97M-V": 0.46, "PBE0-D3(BJ)": 0.36, "r²SCAN-D4": 0.28, "B2GP-PLYP-D3(BJ)": 0.33, "CCSD(T)": 0.39}, {"member": "e⁻ + InMe(OAc) → In(OAc)⁻ + CH3 (X = OAc, acetato)", "ωB97M-V": 0.56, "PBE0-D3(BJ)": 0.46, "r²SCAN-D4": 0.39, "B2GP-PLYP-D3(BJ)": 0.43, "CCSD(T)": 0.49}, {"member": "e⁻ + InMe(acac) → In(acac)⁻ + CH3 (X = acac, acetylacetonato)", "ωB97M-V": 0.76, "PBE0-D3(BJ)": 0.65, "r²SCAN-D4": 0.53, "B2GP-PLYP-D3(BJ)": 0.68}, {"member": "e⁻ + InMe(hfac) → In(hfac)⁻ + CH3 (X = hfac, hexafluoroacetylacetonato)", "ωB97M-V": -0.88, "PBE0-D3(BJ)": -0.94, "r²SCAN-D4": -1.06, "B2GP-PLYP-D3(BJ)": -0.92}], "agreement": {"margin": 0.05, "all methods": {"on_each_member's_sign": {"agree": 35, "disagree": 0, "too_close_to_tell": 5}, "on_each_pair's_order": {"agree": 658, "disagree": 0, "too_close_to_tell": 122}}, "PBE0-D3(BJ) against ωB97M-V": {"on_each_member's_sign": {"agree": 37, "disagree": 0, "too_close_to_tell": 3}, "on_each_pair's_order": {"agree": 679, "disagree": 0, "too_close_to_tell": 101}, "mean_difference": -0.102, "mean_absolute_difference_as_percent_of_the_mean_size": 16.2, "mean_absolute_difference_in_changes_between_members_as_percent_of_their_mean_size": 9.1}, "r²SCAN-D4 against ωB97M-V": {"on_each_member's_sign": {"agree": 35, "disagree": 0, "too_close_to_tell": 5}, "on_each_pair's_order": {"agree": 671, "disagree": 0, "too_close_to_tell": 109}, "mean_difference": -0.214, "mean_absolute_difference_as_percent_of_the_mean_size": 34.1, "mean_absolute_difference_in_changes_between_members_as_percent_of_their_mean_size": 12.3}, "B2GP-PLYP-D3(BJ) against ωB97M-V": {"on_each_member's_sign": {"agree": 37, "disagree": 0, "too_close_to_tell": 3}, "on_each_pair's_order": {"agree": 677, "disagree": 0, "too_close_to_tell": 103}, "mean_difference": -0.117, "mean_absolute_difference_as_percent_of_the_mean_size": 18.6, "mean_absolute_difference_in_changes_between_members_as_percent_of_their_mean_size": 9.0}, "CCSD(T) against ωB97M-V": {"on_each_member's_sign": {"agree": 33, "disagree": 0, "too_close_to_tell": 3}, "on_each_pair's_order": {"agree": 551, "disagree": 0, "too_close_to_tell": 79}, "mean_difference": -0.109, "mean_absolute_difference_as_percent_of_the_mean_size": 17.7, "mean_absolute_difference_in_changes_between_members_as_percent_of_their_mean_size": 7.1}}}]}